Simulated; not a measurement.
{"formula": "YRu6As4", "space_group": "P-6m2", "property": "Bader charges", "method": {"name": "r²SCAN, with Bader's analysis of the density", "program": "our DFT code", "known_error": "In our tests on over 100 crystals, our DFT code's and VASP's mean charges of an element differed by 0.01 e in the median, and by about 0.3 e at most, in perchlorates, where our DFT code's match a calculation with all the electrons."}, "notes": ["Sites are numbered by element in the order of the structure's list, and are given only where an element's atoms differ by 0.05 e or more.", "A Bader charge is not an oxidation state: in a salt it's usually smaller, and in an alloy it also counts how the atoms share the space.", "Our own script averages the atoms' charges, and gives any maximum of the density on a bond between two like atoms of a non-metal or metalloid to those atoms.", "Electrons between the atoms, as in an electride, count as an atom's unless the density has a maximum there."], "values": {"mean_charges_e": {"Y": 1.78, "Ru": -0.13, "As": -0.24}, "charges_of_unlike_sites_e": {"Ru1": -0.01, "Ru2": -0.26, "As1": -0.04, "As2": -0.31}, "mean_basin_volumes_Å3": {"Y": 14.3, "Ru": 15.7, "As": 15.0}}, "structure": {"cell": {"a": 7.126, "c": 3.831}, "sites": [["Y", "1a", 0, 0, 0], ["Ru", "3j", 0.5358, 0.4642, 0], ["Ru", "3k", 0.2008, 0.7992, 0.5], ["As", "1c", "1/3", "2/3", 0], ["As", "3k", 0.8109, 0.1891, 0.5]], "relaxed_in": "r²SCAN", "starting_structure": "a calculated one from the Alexandria database"}, "ground_state": {"method": "r²SCAN", "program": "our DFT code", "energy_above_hull_meV_per_atom": 19, "magnetic_order": "none"}, "run_times": {"this_property": ["Our DFT code, r²SCAN single point with Bader charges (11 atoms, 637 k-points): 46 s on 4 vCPUs (AMD EPYC)."]}}